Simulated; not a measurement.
{"formula": "Hf3CoAl3Ge2", "space_group": "P-62m", "property": "electric field gradients and quadrupole couplings", "method": {"name": "r²SCAN", "program": "dft", "known_error": "In our tests on 74 crystals, none a known magnet or with a U, 83 quadrupole couplings lay typically 10% from the measured ones, but small ones can be far off, and in four salts with nearly degenerate d orbitals Fe's Mössbauer splittings were mostly 1.6 to 3 times too large."}, "notes": ["The gradients are for atoms at rest. Vzz is the tensor's principal value of largest size. A coupling is the size of eQVzz/h, for the isotope's tabulated quadrupole moment Q (Stone, IAEA, INDC(NDS)-0833, 2021).", "Spin–orbit coupling is left out, which can move the gradients at and beside Hf. In our tests it moved some heavy elements' by next to nothing, and Bi's in Bi₂Se₃ by over half.", "The gradients are those of the magnetic state, whose order, uneven filling of the orbitals or slight distortion can give a site a gradient or an asymmetry that the structure's symmetry forbids. Where it makes a site's atoms differ, the largest is given. An NQR line leaves out the hyperfine field of that order, which would split it.", "The remaining notes are on the crystal's structure and ground state.", "r²SCAN puts the magnetic metals Cr, Fe and Co too low in energy beside many of their compounds, so one that has been made can seem unstable, most of all where that element is among its competing phases.", "r²SCAN can give a metal moments that are too large, or that the real one lacks, and can choose the wrong order."], "caution": "Some of these results are doubtful; see the notes after them.", "values": {"sites": {"Hf": {"Vzz_1e21_V_per_m2": -9.18, "asymmetry": 0.12, "isotope": "177Hf", "quadrupole_coupling_size_MHz": 748, "highest_NQR_line_MHz": 160}, "Co": {"Vzz_1e21_V_per_m2": -0.68, "asymmetry": 0.0, "isotope": "59Co", "quadrupole_coupling_size_MHz": 6.86, "highest_NQR_line_MHz": 1.47}, "Al": {"Vzz_1e21_V_per_m2": -2.24, "asymmetry": 0.25, "Vzz_axis": "along c", "isotope": "27Al", "quadrupole_coupling_size_MHz": 7.95, "highest_NQR_line_MHz": 2.36}, "Ge": {"Vzz_1e21_V_per_m2": -4.68, "asymmetry": 0.0, "isotope": "73Ge", "quadrupole_coupling_size_MHz": 22.2, "highest_NQR_line_MHz": 3.7}}}, "structure": {"cell": {"a": 6.664, "c": 3.853}, "sites": [["Hf", "3f", 0.39, 0, 0], ["Co", "1a", 0, 0, 0], ["Al", "3g", 0.7658, 0, 0.5], ["Ge", "2d", "1/3", "2/3", 0.5]], "relaxed_in": "r²SCAN", "starting_structure": "a calculated one from the Alexandria database"}, "ground_state": {"method": "r²SCAN", "program": "dft", "energy_above_hull_meV_per_atom": 25, "magnetic_order": "ferromagnetic"}, "notes_on_the_results": {"notes": ["By Löwdin's projections, Al's p orbital along the axis of Vzz holds 0.91 electrons, and the two across it 0.71 each on average. These counts move charge from anions to cations, so they compare only between sites with like neighbours, and to about 0.03 electron. In our tests such counts followed large changes of a gradient, but not always those of about 10%.", "At Hf, Co and Ge, a coarser mesh of k-points may change the gradient by up to a quarter, or by 0.04 × 10²¹ V/m² where it is small."]}, "run_times": {"this_property": ["r²SCAN single point with electric field gradients, 2 runs (9 atoms, spin-polarised): 42 s (1,700 k-points) and 80 s (3,087 k-points) on 16 vCPUs (AMD EPYC).", "r²SCAN single point (9 atoms, 832 k-points, spin-polarised): 3.8 min on 4 vCPUs (Intel Xeon).", "Together these used 48 vCPU-minutes."]}}